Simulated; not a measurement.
{"formula": "Rb3TiCl6", "space_group": "P-1", "property": "effective masses", "method": {"name": "r²SCAN+U+rVV10 without spin–orbit coupling or phonons, as the bare bands' conductivity masses, averaged over each edge's carriers at 300 K", "program": "The DFT code and BoltzTraP2 26.3.1"}, "notes": ["A carrier's mass is the harmonic mean over directions.", "The distance to the next band is the least at one k-point, among the states within 0.1 eV of the edge.", "A density-of-states mass is that of one band with both spins which would hold as many carriers.", "The moments are held in their order, which a real crystal may have lost at 300 K. Another order, even of nearly the same energy, can halve or double a heavy mass.", "Values are capped at 50 mₑ. A heavier mass is only rough, and the interpolation's noise can make it far too light.", "These masses can depend strongly on the U, and with the same U two codes differed by a quarter in one of our tests. Real carriers in such a crystal may hop as small polarons, which are left out.", "Coordinates of k are in the reciprocal axes of the conventional cell.", "The remaining notes are on the crystal's structure and ground state.", "In our tests on five chlorides and bromides, the gap in r²SCAN with a U was up to 1.5 eV too narrow.", "r²SCAN+U+rVV10 can choose the wrong magnetic order, or give one to a crystal that really has none.", "A U can give moments to a compound with one d electron that really has none, as it does the metal SrVO₃, and VO₂, whose ions really pair.", "With a U, an order of the d orbitals can distort a crystal far more than it really does."], "caution": "Some of these results are doubtful; see the notes after them.", "structure": {"cell": {"a": 7.049, "b": 7.26, "c": 7.861, "alpha": 92.9, "beta": 116.49, "gamma": 116.16}, "sites": [["Rb", "1a", 0, 0, 0], ["Rb", "2i", 0.4659, 0.2279, 0.7315], ["Ti", "1g", 0, 0.5, 0.5], ["Cl", "2i", 0.0751, 0.7904, 0.3443], ["Cl", "2i", 0.1635, 0.3643, 0.3526], ["Cl", "2i", 0.4165, 0.733, 0.8028]], "relaxed_in": "r²SCAN+U+rVV10 (U = 1.4 eV on Ti)", "starting_structure": "a calculated one from the Alexandria database"}, "values": {"electron_mass_mₑ": 9.0, "electron_masses_by_direction_mₑ": {"at 10° from [1−10]": 5.5, "at 13° from [110]": 11, "at 16° from the normal to the ab plane": 17}, "electron_density_of_states_mass_mₑ": 7.5, "effective_density_of_conduction_states_at_300_K_per_cm3": 5.2e+20, "conduction_bottom_at": "zone-boundary point k = (0, 0.5, −0.5)", "distance_to_the_next_conduction_band_of_its_spin_eV": 0.0, "distance_to_the_conduction_bottom_of_the_other_spin_eV": 0.6, "hole_mass_mₑ": 13, "hole_masses_by_direction_mₑ": {"at 7° from the normal to the bc plane": 8.7, "at 4° from [01−1]": 9.1, "at 7° from [011]": "over 50"}, "hole_density_of_states_mass_mₑ": 8.8, "effective_density_of_valence_states_at_300_K_per_cm3": 6.6e+20, "valence_top_at": "zone-boundary point k = (0, 0.5, −0.5)", "distance_to_the_next_valence_band_of_its_spin_eV": 1.69, "distance_to_the_valence_top_of_the_other_spin_eV": 1.78}, "ground_state": {"method": "r²SCAN+U+rVV10", "program": "dft", "energy_above_hull_meV_per_atom": 12, "magnetic_order": "ferromagnetic", "kind_of_order_is_decided_in_this_method": false}, "notes_on_the_results": {"notes": ["Holes, whose edge lies at the zone-boundary point k = (0, 0.5, −0.5): 8.73 mₑ at 7° from the normal to the bc plane, 9.05 at 4° from [01−1] and 200 at 7° from [011], with a harmonic mean of 13.0. Their density-of-states mass, that of one band with both spins which would hold as many carriers as all their valleys do, is 8.81 mₑ. At the edge's own wavevector, the next band of its spin lies 1.86 eV lower. Among the states within 0.1 eV of the edge, that vertical distance falls to about 1.69 eV. The other spin's edge lies about 1.78 eV lower.", "HSE06 puts the conduction bottom at zone-boundary point k = (0.5, 0, 0), so the electrons' masses may differ from these.", "HSE06 puts the valence top at zone-boundary point k = (0.5, 0, 0), so the holes' masses may differ from these.", "The remaining notes are on the crystal's structure and ground state.", "The crystal's relaxation moved far from the starting structure.", "The crystal's relaxation began in space group R-3 with 10 atoms in the primitive cell, and didn't keep that symmetry.", "Another structure of this formula, one from Alexandria in space group P2_1/c, lies 5 meV per atom below the crystal.", "The magnetic order is undecided, since the lowest states are too close to rank with confidence. The spins lie 7.0 Å or more apart and hardly couple, so they would be paramagnetic at all but the lowest temperatures.", "The gap depends on the order: in r²SCAN+U+rVV10 and on the same k-points, another state, with opposed spins and no net moment, has a gap that is 0.06 eV wider."], "on_the_method": {"known_error": "We have no test on magnets or on bands as narrow as its electrons' and holes', whose masses depend strongly on the functional and the U, and whose real carriers often hop as small polarons."}}, "run_times": {"this_property": ["r²SCAN+U+rVV10 single point with band energies, 6 runs (10 atoms, 144 k-points, spin-polarised): from 15 s (bands at 14 k-points) to 71 s (bands at 320 k-points) on 16 vCPUs (Intel Xeon), summing to 3.8 min.", "BoltzTraP2, band interpolation and Boltzmann transport (10 atoms, 3 bands, 391 irreducible k-points): 8 s on 4 vCPUs (Intel Xeon).", "Together these used 61 vCPU-minutes."]}}